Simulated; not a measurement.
{"formula": "Ga2Sn2Bi", "space_group": "P4/mbm", "property": "electric field gradients and quadrupole couplings", "method": {"name": "r²SCAN+rVV10", "program": "dft", "known_error": "In our tests on 74 crystals, 83 quadrupole couplings of various elements lay typically 10% from the measured ones, and within 25% four times in five, though small ones can be far off."}, "notes": ["The gradients are for atoms at rest. Vzz is the tensor's principal value of largest size. A coupling is the size of eQVzz/h, for the isotope's tabulated quadrupole moment Q (Stone, IAEA, INDC(NDS)-0833, 2021, and for Bi arXiv:2503.19488). The gradients are calculated with harder PAW data than usual, which can change the gradients at elements other than Bi by about a tenth.", "Spin–orbit coupling is left out, which can move the gradients at and beside Sn and Bi. In our tests it moved some heavy elements' by next to nothing, and Bi's in Bi₂Se₃ by over half."], "caution": "Some of these results are doubtful; see the notes after them.", "structure": {"cell": {"a": 8.646, "c": 3.286}, "sites": [["Ga", "4g", 0.1353, 0.6353, 0], ["Sn", "4h", 0.3413, 0.8413, 0.5], ["Bi", "2b", 0, 0, 0.5]], "relaxed_in": "r²SCAN+rVV10", "starting_structure": "a calculated one from the Alexandria database"}, "values": {"sites": {"Ga": {"Vzz_1e21_V_per_m2": -2.69, "asymmetry": 0.78, "isotope": "69Ga", "quadrupole_coupling_size_MHz": 11.1, "highest_NQR_line_MHz": 6.1}, "Sn": {"Vzz_1e21_V_per_m2": 5.84, "asymmetry": 0.1}, "Bi": {"Vzz_1e21_V_per_m2": -4.88, "asymmetry": 0.0, "Vzz_axis": "along c (towards a neighbouring Bi)", "isotope": "209Bi", "quadrupole_coupling_size_MHz": 49.8, "highest_NQR_line_MHz": 8.3}}}, "ground_state": {"method": "r²SCAN+rVV10", "program": "dft", "energy_above_hull_meV_per_atom": 160, "magnetic_order": "none"}, "notes_on_the_results": {"notes": ["At Bi, a coarser mesh of k-points changes the gradient by 6%.", "By Löwdin's projections, Bi's p orbital along the axis of Vzz holds 1.02 electrons, and the two across it 0.97 each on average. These counts move charge from anions to cations, so they compare only between sites with like neighbours, and to about 0.03 electron. In our tests an imbalance of under 0.2 electron followed the gradient poorly.", "At Ga and Sn, a coarser mesh of k-points may change the gradient by up to a quarter, or by 0.04 × 10²¹ V/m² where it is small."]}, "run_times": {"this_property": ["r²SCAN+rVV10 single point with electric field gradients, 2 runs (10 atoms, 800 eV cutoff): 32 s (792 k-points) and 76 s (1,568 k-points) on 16 vCPUs (AMD EPYC).", "r²SCAN+rVV10 single point (10 atoms, 352 k-points): 33 s on 4 vCPUs (AMD EPYC).", "Together these used 31 vCPU-minutes."]}}